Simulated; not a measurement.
{"formula": "LaMg6Ni6", "space_group": "Immm", "property": "relaxed structure and formation energy", "method": {"name": "r²SCAN", "program": "dft", "known_error": "On alloys and other crystals with few anions or none in our tests, it missed measured formation enthalpies by 0.05 eV per atom and volumes by 1.5% on average. Its competing phases and elements may have used any of our builds. Put on one zero, their energies agreed within 0.13 meV per atom in nine of ten, but about one magnetic run in fifty ended in another state."}, "notes": ["A learned potential took the relaxation's first steps, and DFT finished it. No distortion of lower symmetry was looked for, except any that an order of spins or orbitals brings, so the crystal may be unstable against one.", "The hull is built from a list of measured and predicted phases of these elements, in the same method. Most of those were relaxed by a learned potential and then loosely by DFT, which in a few left the potential's cell as it was.", "In our tests the cohesive energies of 22 transition metals missed by 0.4 eV per atom on average, and a compound carries its elements' errors in proportion.", "The states at the Fermi level are averaged over about 0.1 eV.", "A label such as Mg1 counts that element's sites, in the structure's order.", "The formation energy is relative to double hcp La, hcp Mg and ferromagnetic fcc Ni.", "Our list of phases has no other structure of this formula, so none was compared."], "values": {"formation_energy_eV_per_atom": -0.101, "energy_above_hull_meV_per_atom": 73, "cohesive_energy_eV_per_atom": 3.34, "band_gap_eV": 0.0, "states_at_fermi_level_per_eV_per_atom": 0.46, "unenhanced_sommerfeld_coefficient_mJ_per_K2_per_mol_of_atoms": 1.1, "density_g_per_cm3": 5.19, "volume_Å3_per_atom": 15.69, "magnetic_order": "none", "dimensions_of_bonding": 3, "is_polar": false, "nearest_neighbours_Å": {"Ni–Ni": 2.56, "Mg–Ni": 2.6, "La–Mg": 2.98}, "neighbours": {"La": "8 Mg (2 at 2.98, 4 at 3.11 and 2 at 3.16 Å) and 12 Ni (4 at 3.28 and 8 at 3.41 Å)", "Mg1": "6 Ni (4 at 2.71 and 2 at 2.72 Å), 7 Mg (1 at 2.87, 2 at 3.10 and 4 at 3.23 Å) and 1 La at 2.98 Å", "Mg2": "6 Ni (4 at 2.70 and 2 at 2.72 Å), 7 Mg (1 at 2.72, 2 at 2.91 and 4 at 3.23 Å) and 1 La at 3.16 Å", "Mg3": "6 Ni (4 at 2.60 and 2 at 2.71 Å), 4 Mg (2 at 2.91 and 2 at 3.10 Å) and 2 La at 3.11 Å", "Ni1": "4 Ni at 2.60 Å, 6 Mg (2 at 2.71 and 4 at 2.72 Å) and 2 La at 3.28 Å [distorted icosahedron]", "Ni2": "4 Ni (2 at 2.56 and 2 at 2.60 Å), 6 Mg (2 at 2.60, 2 at 2.70 and 2 at 2.71 Å) and 2 La at 3.41 Å [icosahedron]"}, "lowest_mixture_of_other_formulas": [{"formula": "LaMg2Ni3", "space_group": "P6/mmm", "share_of_atoms": 0.462, "formation_energy_eV_per_atom": -0.221, "structure_is_by_analogy": true}, {"formula": "Mg2Ni", "space_group": "P6_222", "share_of_atoms": 0.385, "formation_energy_eV_per_atom": -0.123, "structure_is_from": "the Materials Project"}, {"formula": "MgNi2", "space_group": "P6_3/mmc", "share_of_atoms": 0.154, "formation_energy_eV_per_atom": -0.167, "structure_is_from": "the Materials Project"}], "energy_above_that_mixture_meV_per_atom": 73}, "structure": {"cell": {"a": 5.114, "b": 8.826, "c": 9.037}, "sites": [["La", "2a", 0, 0, 0], ["Mg", "4g", 0, 0.3373, 0], ["Mg", "4i", 0, 0, 0.3497], ["Mg", "4j", 0.5, 0, 0.1962], ["Ni", "4h", 0, 0.2676, 0.5], ["Ni", "8k", 0.25, 0.25, 0.25]], "relaxed_in": "r²SCAN", "before_relaxation": {"source": "a calculated one from the Alexandria database", "space_group": "Immm", "cell": {"a": 5.145, "b": 8.905, "c": 9.123}, "sites": [["La", "2a", 0, 0, 0], ["Mg", "4g", 0, 0.3377, 0], ["Mg", "4i", 0, 0, 0.3496], ["Mg", "4j", 0.5, 0, 0.1958], ["Ni", "4h", 0, 0.2685, 0.5], ["Ni", "8k", 0.25, 0.25, 0.25]]}}, "notes_on_the_results": {"notes": ["No lower state came from starting with parallel or opposed spins."]}, "run_times": {"relaxation_and_ground_state": ["The learned potential PET-OMat, first guess at the structure, which DFT may not use (13 atoms): 10 s on 4 vCPUs (AMD EPYC).", "r²SCAN single point, 6 runs (13 atoms): from 10 s (160 k-points, light settings) to 26 s (45 k-points, spin-polarised) on 4 vCPUs, summing to 1.8 min.", "r²SCAN single point, 5 runs: from 12 s to 25 s (both of those: 13 atoms, 160 k-points, spin-polarised, light settings) on 16 vCPUs, summing to 93 s.", "r²SCAN relaxation (13 atoms, 180 k-points, 4 steps): 17 s on 16 vCPUs (Intel Xeon).", "r²SCAN single point with band energies (13 atoms, 256 k-points, bands at 228 k-points): 27 s on 16 vCPUs (Intel Xeon).", "Together these used 44 vCPU-minutes."]}}